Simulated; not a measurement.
{"formula": "Ag2MgSiS4", "space_group": "I-4", "property": "infrared spectrum", "method": {"name": "r²SCAN, from the harmonic vibrations at Γ and the Born charges", "program": "dft", "known_error": "In our tests of r²SCAN on 200 measured infrared and Raman lines of 41 crystals, half of the frequencies were within 1.6% and nine in ten within 7%, soft ones worst, but no intensity was compared with a measurement."}, "notes": ["By symmetry, the optical modes are 3A, seen in Raman spectra alone; and 6B + 6E, seen in both Raman and infrared spectra.", "The lines are at their harmonic, transverse frequencies. Stability away from Γ wasn't calculated. Only some are described one by one, mostly the strongest. Intensities are areas, averaged over directions and for a mole of the formula as it's written. A relative one has the largest as 100. Brackets give the direction of the field that is absorbed. Only the main shares of the kinetic energy are given. A line with no motion named may still stretch bonds.", "The remaining notes are on the crystal's structure and ground state.", "r²SCAN puts Cu's and Ag's filled d levels too high, so such a compound's gap is typically 0.6 to 1.1 eV too narrow, and can close."], "values": {"infrared_active_lines": 12, "strongest_line_cm-1": 497, "its_intensity_km_per_mol": 1251, "total_intensity_km_per_mol": 2832, "highest_polar_longitudinal_frequency_cm-1": 534, "lines": [{"frequency_cm-1": 32, "symmetry": "E (⊥ c)", "relative_intensity": 0, "raman_active": true, "kinetic_energy": "Ag 82%, S 15%"}, {"frequency_cm-1": 110, "symmetry": "E (⊥ c)", "relative_intensity": 3, "raman_active": true, "kinetic_energy": "Ag 44%, S 32%, Mg 15%"}, {"frequency_cm-1": 182, "symmetry": "E (⊥ c)", "relative_intensity": 10, "raman_active": true, "kinetic_energy": "S 64%, Mg 16%", "motion": "stretches Ag–S"}, {"frequency_cm-1": 222, "symmetry": "B (∥ c)", "relative_intensity": 13, "raman_active": true, "kinetic_energy": "S 66%, Mg 27%", "motion": "stretches Ag–S"}, {"frequency_cm-1": 240, "symmetry": "E (⊥ c)", "relative_intensity": 3, "raman_active": true, "kinetic_energy": "S 71%", "motion": "stretches Ag–S"}, {"frequency_cm-1": 349, "symmetry": "E (⊥ c)", "relative_intensity": 39, "raman_active": true, "kinetic_energy": "Mg 48%, S 48%", "motion": "stretches Mg–S"}, {"frequency_cm-1": 352, "symmetry": "B (∥ c)", "relative_intensity": 15, "raman_active": true, "kinetic_energy": "S 51%, Mg 47%", "motion": "stretches Mg–S"}, {"frequency_cm-1": 492, "symmetry": "B (∥ c)", "relative_intensity": 43, "raman_active": true, "kinetic_energy": "Si 62%, S 37%", "motion": "stretches Si–S antisymmetrically"}, {"frequency_cm-1": 497, "symmetry": "E (⊥ c)", "relative_intensity": 100, "raman_active": true, "kinetic_energy": "Si 63%, S 37%", "motion": "stretches Si–S antisymmetrically"}], "all_absorbing_lines_cm-1": [32, 55, 80, 110, 182, 222, 240, 255, 349, 352, 492, 497], "their_relative_intensities": [0, 0, 0, 3, 10, 13, 3, 1, 39, 15, 43, 100]}, "structure": {"cell": {"a": 5.713, "c": 10.619}, "sites": [["Ag", "2a", 0, 0, 0], ["Ag", "2c", 0, 0.5, 0.25], ["Mg", "2b", 0, 0, 0.5], ["Si", "2d", 0, 0.5, 0.75], ["S", "8g", 0.2089, 0.276, 0.6348]], "relaxed_in": "r²SCAN", "starting_structure": "a calculated one from the Alexandria database"}, "ground_state": {"method": "r²SCAN", "program": "dft", "energy_above_hull_meV_per_atom": 6, "magnetic_order": "none"}, "notes_on_the_results": {"notes": ["The Born charges, as means over directions and each element's atoms, are 1.03 for Ag, 2.07 for Mg, 2.97 for Si and −1.78 for S."]}, "run_times": {"this_property": ["r²SCAN DFPT Γ-point phonons, permittivity and Born charges with their ground state (8 atoms, 5×5×5 k-mesh, 6×6×6 k-mesh for the field's response in a reduced basis): 6.1 min on 16 vCPUs (AMD EPYC)."]}}